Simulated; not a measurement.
{"formula": "C20H18F4N2NiO6", "space_group": "P-1", "property": "orbital make-up of the electronic states", "method": {"name": "r²SCAN+rVV10, with Löwdin's projections of the states", "program": "our DFT code", "known_error": "In our tests on 61 crystals, our DFT code and VASP agreed within 0.05 eV on a centre and 1 point on a share nine times in ten, but another choice of orbitals often changes a share by 10 to 60% of itself, and typically moves a centre by 0.1 eV, or by 0.3 for an early metal's d and 0.7 for a metal's p."}, "notes": ["Our DFT code projects the states on free atoms' orbitals, made orthogonal by Löwdin's method, and our own script averages over energy, so counts and shares are approximate.", "A shell's centre is the mean energy of the middle 80% of its filled states, over all its element's atoms, and its marks are the means around their 10% and 90% points. Its count includes its share of the bonds, so a formally empty shell has one too.", "Energies are from the valence-band top, and states are counted down to −12 eV. A shell may have gaps between its marks, so its centre is a mean and needn't be a level. Weight in a distant band can pull a mark far out, and the centre too.", "The shares of the highest filled and the lowest empty state are means over any states that are degenerate with them. Those within 0.3 eV can differ, since a flatter band nearby can outweigh that state.", "The rest of the states lies in shells that aren't named, such as most elements' outer s, or in no orbital, as between the atoms. Most metals' empty p shells aren't projected on, so their neighbours' counts and shares take in part of that weight.", "The remaining notes are on the crystal's structure and ground state.", "Without a U, the gap in r²SCAN+rVV10 of a compound with moments on an open d shell can be several times too narrow.", "r²SCAN+rVV10 can choose the wrong magnetic order, or give one to a crystal that really has none."], "caution": "Some of these results are doubtful; see the notes after them.", "values": {"filled_shells": {"N 2p": {"electrons_per_atom": 3.6, "centre_eV": -4.84, "lower_mark_eV": -10.2, "upper_mark_eV": -1.9}, "H 1s": {"electrons_per_atom": 0.6, "centre_eV": -5.81, "lower_mark_eV": -9.7, "upper_mark_eV": -2.8}, "Ni 3d": {"electrons_per_atom": 8.3, "centre_eV": -1.3, "lower_mark_eV": -4.0, "upper_mark_eV": -0.2}, "C 2p": {"electrons_per_atom": 2.6, "centre_eV": -5.54, "lower_mark_eV": -10.0, "upper_mark_eV": -1.7}, "O 2p": {"electrons_per_atom": 4.6, "centre_eV": -4.04, "lower_mark_eV": -7.7, "upper_mark_eV": -1.3}, "F 2p": {"electrons_per_atom": 5.2, "centre_eV": -6.67, "lower_mark_eV": -9.8, "upper_mark_eV": -4.0}}, "shares_within_0.3_eV_of_the_valence_band_top_percent": {"Ni 3d": 51, "O 2p": 23, "N 2p": 11, "C 2p": 7, "H 1s": 3, "the rest": 5}, "shares_within_0.3_eV_of_the_conduction_band_bottom_percent": {"C 2p": 55, "Ni 3d": 19, "N 2p": 17, "O 2p": 3, "the rest": 5}, "shares_of_the_highest_filled_state_percent": {"Ni 3d": 37, "N 2p": 22, "O 2p": 20, "C 2p": 9, "H 1s": 3, "F 2p": 1, "the rest": 8}, "shares_of_the_lowest_empty_state_percent": {"C 2p": 69, "N 2p": 24, "O 2p": 1, "the rest": 5}, "other_spins_edge_below_the_valence_band_top_eV": 0.25, "other_spins_edge_above_the_conduction_band_bottom_eV": 0.02, "top_and_bottom_have_opposite_spins": false}, "structure": {"cell": {"a": 7.04, "b": 9.173, "c": 9.312, "alpha": 103.7, "beta": 100.35, "gamma": 115.22}, "sites": [["N", "2i", 0.1207, 0.1978, 0.9066], ["H", "2i", 0.0848, 0.3703, 0.0708], ["H", "2i", 0.1701, 0.0467, 0.7318], ["H", "2i", 0.2577, 0.6127, 0.9802], ["H", "2i", 0.3422, 0.167, 0.2233], ["H", "2i", 0.3481, 0.8718, 0.0381], ["H", "2i", 0.3403, 0.9183, 0.2337], ["H", "2i", 0.3356, 0.273, 0.6198], ["H", "2i", 0.3883, 0.565, 0.7477], ["H", "2i", 0.4146, 0.9584, 0.8088], ["Ni", "1a", 0, 0, 0], ["C", "2i", 0.056, 0.3892, 0.4054], ["C", "2i", 0.0911, 0.6699, 0.5141], ["C", "2i", 0.1201, 0.2723, 0.3062], ["C", "2i", 0.1449, 0.5613, 0.4209], ["C", "2i", 0.1443, 0.3539, 0.9723], ["C", "2i", 0.1909, 0.1734, 0.7827], ["C", "2i", 0.2395, 0.4889, 0.9197], ["C", "2i", 0.2852, 0.3006, 0.7215], ["C", "2i", 0.3121, 0.4625, 0.7919], ["C", "2i", 0.4048, 0.9737, 0.1496], ["O", "2i", 0.0271, 0.8344, 0.8222], ["O", "2i", 0.3083, 0.2919, 0.3586], ["O", "2i", 0.3274, 0.0887, 0.122], ["F", "2i", 0.1771, 0.8338, 0.5202], ["F", "2i", 0.2789, 0.6238, 0.3396]], "relaxed_in": "r²SCAN+rVV10", "starting_structure": "a measured one from the Crystallography Open Database"}, "ground_state": {"method": "r²SCAN+rVV10", "program": "our DFT code", "energy_above_hull_meV_per_atom": 294, "magnetic_order": "ferromagnetic", "kind_of_order_is_decided_in_this_method": false}, "notes_on_the_results": {"notes": ["What a shell has below the lowest energy that is counted, as in the 2s bands of N, O and F, is left out, so its count can be short. That limit may run through a band here, so the marks and centres of N 2p may depend on it.", "The remaining notes are on the crystal's structure and ground state.", "The crystal's relaxation moved far from the starting structure.", "Its volume ends 7% smaller and its cell's a ends 11% shorter than in the measured structure from which it began. The calculation leaves out thermal and zero-point expansion.", "The magnetic order is undecided, since the lowest states are too close to rank with confidence. The spins lie 7.0 Å or more apart and hardly couple, so they would be paramagnetic at all but the lowest temperatures."]}, "run_times": {"this_property": ["Our DFT code, r²SCAN+rVV10 single point with density of states (51 atoms, 48 k-points, 441-point k-mesh for the density of states, spin-polarised): 8.0 min on 16 vCPUs (AMD EPYC)."]}}